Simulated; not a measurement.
{"formula": "C4H4ILiO5", "space_group": "P2_1/c", "property": "electric field gradients and quadrupole couplings", "method": {"name": "r²SCAN+rVV10", "program": "dft", "known_error": "In our tests on 74 crystals, 83 quadrupole couplings of various elements lay typically 10% from the measured ones, and within 25% four times in five, though small ones can be far off."}, "notes": ["The gradients are for atoms at rest. Vzz is the tensor's principal value of largest size. A coupling is the size of eQVzz/h, for the isotope's tabulated quadrupole moment Q (Stone, IAEA, INDC(NDS)-0833, 2021). A site's number counts its element's sites in the structure's order.", "Spin–orbit coupling is left out, which can move the gradients at and beside I. In our tests it moved some heavy elements' by next to nothing, and Bi's in Bi₂Se₃ by over half.", "Our tests had no ²H. Where water or a CH₃, NH₃ or NH₄ group turns, a measured coupling is an average, and can be far smaller.", "The remaining notes are on the crystal's structure and ground state.", "The gap in r²SCAN+rVV10 is typically 20 to 30% too narrow, by our tests.", "With spin–orbit coupling a gap in r²SCAN+rVV10 is usually too narrow, so it needn't be nearer the real one than the gap without."], "caution": "The crystal's structure or ground state is in some doubt; see the notes after the results.", "values": {"sites": {"Li": {"Vzz_1e21_V_per_m2": -0.099, "asymmetry": 0.64, "isotope": "7Li", "quadrupole_coupling_size_MHz": 0.096, "highest_NQR_line_MHz": 0.051}, "H1": {"Vzz_1e21_V_per_m2": 2.79, "asymmetry": 0.06, "isotope": "2H", "quadrupole_coupling_size_MHz": 0.192, "highest_NQR_line_MHz": 0.147}, "H2": {"Vzz_1e21_V_per_m2": 2.32, "asymmetry": 0.13, "isotope": "2H", "quadrupole_coupling_size_MHz": 0.16, "highest_NQR_line_MHz": 0.125}, "H3": {"Vzz_1e21_V_per_m2": 3.71, "asymmetry": 0.14, "isotope": "2H", "quadrupole_coupling_size_MHz": 0.256, "highest_NQR_line_MHz": 0.201}, "H4": {"Vzz_1e21_V_per_m2": 4.24, "asymmetry": 0.11, "isotope": "2H", "quadrupole_coupling_size_MHz": 0.293, "highest_NQR_line_MHz": 0.228}, "C1": {"Vzz_1e21_V_per_m2": 2.71, "asymmetry": 0.42}, "C2": {"Vzz_1e21_V_per_m2": 3.52, "asymmetry": 0.77}, "C3": {"Vzz_1e21_V_per_m2": 3.63, "asymmetry": 0.14}, "C4": {"Vzz_1e21_V_per_m2": -3.12, "asymmetry": 0.18}, "O1": {"Vzz_1e21_V_per_m2": -12.9, "asymmetry": 0.63, "isotope": "17O", "quadrupole_coupling_size_MHz": 7.99, "highest_NQR_line_MHz": 2.25}, "O2": {"Vzz_1e21_V_per_m2": -14.2, "asymmetry": 0.25, "isotope": "17O", "quadrupole_coupling_size_MHz": 8.77, "highest_NQR_line_MHz": 2.6}, "O3": {"Vzz_1e21_V_per_m2": 12.3, "asymmetry": 0.15, "isotope": "17O", "quadrupole_coupling_size_MHz": 7.63, "highest_NQR_line_MHz": 2.28}, "O4": {"Vzz_1e21_V_per_m2": -12.5, "asymmetry": 0.58, "isotope": "17O", "quadrupole_coupling_size_MHz": 7.76, "highest_NQR_line_MHz": 2.2}, "O5": {"Vzz_1e21_V_per_m2": -15.0, "asymmetry": 0.79, "isotope": "17O", "quadrupole_coupling_size_MHz": 9.28, "highest_NQR_line_MHz": 2.54}, "I": {"Vzz_1e21_V_per_m2": 113, "asymmetry": 0.25, "Vzz_axis": "towards a neighbouring C", "isotope": "127I", "quadrupole_coupling_size_MHz": 1877, "highest_NQR_line_MHz": 557}}}, "structure": {"cell": {"a": 7.325, "b": 6.651, "c": 15.644, "beta": 107.95}, "sites": [["Li", "4e", 0.1509, 0.0366, 0.4659], ["H", "4e", 0.1264, 0.5809, 0.2027], ["H", "4e", 0.2444, 0.6009, 0.4362], ["H", "4e", 0.3666, 0.1731, 0.0362], ["H", "4e", 0.4538, 0.2237, 0.4696], ["C", "4e", 0.1699, 0.7289, 0.2307], ["C", "4e", 0.1907, 0.7515, 0.3268], ["C", "4e", 0.1989, 0.6917, 0.5817], ["C", "4e", 0.2076, 0.6331, 0.6763], ["O", "4e", 0.0949, 0.6607, 0.048], ["O", "4e", 0.1785, 0.5875, 0.8624], ["O", "4e", 0.2227, 0.5786, 0.3698], ["O", "4e", 0.2999, 0.5951, 0.5437], ["O", "4e", 0.3758, 0.1981, 0.5082], ["I", "4e", 0.3105, 0.1554, 0.2176]], "relaxed_in": "r²SCAN+rVV10", "starting_structure": "a measured one from the Crystallography Open Database"}, "ground_state": {"method": "r²SCAN+rVV10", "program": "dft", "energy_above_hull_meV_per_atom": 177, "magnetic_order": "none"}, "notes_on_the_results": {"notes": ["By Löwdin's projections, I's p orbital along the axis of Vzz holds 1.09 electrons, and the two across it 1.91 each on average. These counts move charge from anions to cations, so they compare only between sites with like neighbours, and to about 0.03 electron. In our tests such counts followed large changes of a gradient, but not always those of about 10%.", "The remaining notes are on the crystal's structure and ground state.", "Its volume ends 7% smaller than in the measured structure from which it began. The calculation leaves out thermal and zero-point expansion.", "The ground state's band edges weren't searched for again with spin–orbit coupling, so its gap with that may be too wide."]}, "run_times": {"this_property": ["r²SCAN+rVV10 single point with electric field gradients (60 atoms, 60 k-points): 30 s on 16 vCPUs (AMD EPYC).", "r²SCAN+rVV10 single point (60 atoms, 60 k-points): 43 s on 16 vCPUs (AMD EPYC).", "Together these used 19 vCPU-minutes."]}}